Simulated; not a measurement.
{"formula": "KAgMgCl6", "space_group": "C2", "property": "relaxed structure and formation energy", "method": {"name": "r²SCAN+rVV10", "program": "dft"}, "notes": ["A learned potential took the relaxation's first steps, and DFT finished it. No distortion of lower symmetry was looked for, except any that an order of spins or orbitals brings, so the crystal may be unstable against one.", "The hull is built from a list of measured and predicted phases of these elements, in the same method. Most of those were relaxed by a learned potential and then loosely by DFT, which in a few left the potential's cell as it was.", "In our tests the cohesive energies of 22 transition metals missed by 0.4 eV per atom on average, and a compound carries its elements' errors in proportion.", "A label such as Cl1 counts that element's sites, in the structure's order.", "The formation energy is relative to bcc K, fcc Ag, hcp Mg and Cl₂ molecules.", "Our list of phases has no other structure of this formula, so none was compared."], "caution": "Some of these results are doubtful; see the notes after them.", "values": {"formation_energy_eV_per_atom": -1.418, "energy_above_hull_meV_per_atom": 84, "cohesive_energy_eV_per_atom": 2.95, "band_gap_eV": 0.55, "gap_is_direct": false, "least_direct_gap_eV": 0.6, "density_g_per_cm3": 2.61, "volume_Å3_per_atom": 27.1, "magnetic_order": "none", "dimensions_of_bonding": 3, "is_polar": true, "nearest_neighbours_Å": {"Ag–Cl": 2.34, "Mg–Cl": 2.37, "K–Cl": 3.07}, "neighbours": {"K": "6 Cl (2 at 3.07, 2 at 3.10 and 2 at 3.12 Å) [KCl₆ octahedron, angles 77 to 115°]", "Ag": "6 Cl (2 at 2.34, 2 at 2.35 and 2 at 2.95 Å) [AgCl₆ octahedron, uneven bonds, angles 82 to 99°]", "Mg": "6 Cl (2 at 2.37, 2 at 2.54 and 2 at 2.60 Å) [MgCl₆ octahedron, angles 78 to 116°]", "Cl1": "1 Ag at 2.34 Å, 1 Mg at 2.54 Å and 1 K at 3.10 Å", "Cl2": "1 Mg at 2.37 Å, 1 Ag at 2.95 Å and 1 K at 3.07 Å", "Cl3": "1 Ag at 2.35 Å, 1 Mg at 2.60 Å and 1 K at 3.12 Å"}, "shortest_distances_of_other_pairs_Å": {"Ag–Mg": 3.69}, "lowest_mixture_of_other_formulas": [{"formula": "KAgCl3", "space_group": "Pnma", "share_of_atoms": 0.556, "formation_energy_eV_per_atom": -1.326, "structure_is_from": "Alexandria"}, {"formula": "MgCl2", "space_group": "R-3m", "share_of_atoms": 0.333, "formation_energy_eV_per_atom": -2.229, "structure_is_from": "the Materials Project"}, {"formula": "Cl2", "space_group": "Cmce", "share_of_atoms": 0.111, "formation_energy_eV_per_atom": -0.207, "structure_is_from": "the Materials Project"}], "energy_above_that_mixture_meV_per_atom": 84}, "structure": {"cell": {"a": 6.871, "b": 10.385, "c": 6.87, "beta": 95.68}, "sites": [["K", "2a", 0, 0, 0], ["Ag", "2b", 0, 0.3158, 0.5], ["Mg", "2b", 0, 0.6714, 0.5], ["Cl", "4c", 0.1289, 0.481, 0.7057], ["Cl", "4c", 0.1767, 0.7928, 0.7505], ["Cl", "4c", 0.1877, 0.1606, 0.6842]], "relaxed_in": "r²SCAN+rVV10", "before_relaxation": {"source": "a calculated one from the Alexandria database", "space_group": "C2", "cell": {"a": 7.07, "b": 10.633, "c": 7.116, "beta": 95.15}, "sites": [["K", "2a", 0, 0, 0], ["Ag", "2b", 0, 0.3256, 0.5], ["Mg", "2b", 0, 0.6784, 0.5], ["Cl", "4c", 0.124, 0.4909, 0.6997], ["Cl", "4c", 0.1687, 0.7958, 0.7453], ["Cl", "4c", 0.1848, 0.1729, 0.6805]]}}, "notes_on_the_results": {"notes": ["With a gap as narrow as this crystal's, r²SCAN+rVV10 can put the wrong valley lowest, as it does in Ge.", "Through its 6 Cl, Ag shares edges with 3 Mg. Through its 6 Cl, Mg shares edges with 3 Ag. That count leaves out K.", "No moments survive from a start with parallel spins.", "The band gap is indirect, from the zone-boundary point k = (0, 0, 0.5) to a point near k = (0, 0.57, 0.5). The least direct gap lies at a point near k = (0, 0.53, 0.5). Here k is in the reciprocal axes of the conventional cell.", "At its size, the gap in r²SCAN+rVV10 is typically 20 to 40% too narrow, by our tests, and can be under half the real one."], "on_the_method": {"known_error": "On compounds with a large volume per atom in our tests, it missed measured formation enthalpies by 0.06 eV per atom and volumes by 1.7% on average. Its competing phases and elements may have used any of our builds. Put on one zero, their energies agreed within 0.13 meV per atom in nine of ten, but about one magnetic run in fifty ended in another state."}}, "run_times": {"relaxation_and_ground_state": ["The learned potential PET-MAD, first guess at the structure, which DFT may not use (9 atoms): 13 s on 4 vCPUs (AMD EPYC).", "r²SCAN+rVV10 single point (9 atoms, 45 k-points, spin-polarised): 26 s on 4 vCPUs (Intel Xeon).", "r²SCAN+rVV10 single point, 2 runs (9 atoms): 13 s (180 k-points) and 24 s (192 k-points) on 16 vCPUs (Intel Xeon).", "r²SCAN+rVV10 relaxation (9 atoms, 72 k-points, 6 steps): 13 s on 16 vCPUs (Intel Xeon).", "r²SCAN+rVV10 single point with band energies, 2 runs (9 atoms, 5×5×5 k-mesh): 12 s (bands at 25 k-points) and 21 s (bands at 165 k-points) on 16 vCPUs (Intel Xeon).", "r²SCAN+rVV10 single point with band energies (9 atoms, 5×5×5 k-mesh, bands at 11 k-points): 24 s on 4 vCPUs (Intel Xeon).", "Together these used 26 vCPU-minutes."]}}